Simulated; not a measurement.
{"formula": "CsNiNbO2F4", "space_group": "C2", "property": "relaxed structure and formation energy", "method": {"name": "r²SCAN+U (U = 2.4 eV on Ni)", "program": "dft", "known_error": "On oxides and halides with a U in our tests, it missed measured formation enthalpies by 0.03 eV per atom and volumes by 1% on average. Its competing phases and elements may have used any of our builds. Put on one zero, their energies agreed within 0.13 meV per atom in nine of ten, but about one magnetic run in fifty ended in another state."}, "notes": ["A learned potential took the relaxation's first steps, and DFT finished it. No distortion of lower symmetry was looked for, except any that an order of spins or orbitals brings, so the crystal may be unstable against one.", "The hull is built from a list of measured and predicted phases of these elements, in the same method. Most of those were relaxed by a learned potential and then loosely by DFT, which in a few left the potential's cell as it was.", "The energies of the metals with a U, and of O₂, F₂ and Cl₂, each have a shift that is fitted to measured formation enthalpies.", "In our tests on fluorides of Cr and Co, the method favoured the metal's higher valence by about 0.2 eV per metal atom, which bears on the energy above the hull.", "A label such as Cs1 counts that element's sites, in the structure's order.", "Our list of phases has no other structure of this formula, so none was compared.", "The relaxed crystal is itself among the listed phases, one from the Materials Project.", "Its gap is called direct or indirect in the zone of the magnetic cell, which is twice as large as the crystal's primitive cell and folds its bands.", "In our tests on five chlorides and bromides, the gap in r²SCAN with a U was up to 1.5 eV too narrow. We have tested no fluoride, whose gap may be several eV too narrow.", "r²SCAN+U can choose the wrong magnetic order, or give one to a crystal that really has none."], "values": {"formation_energy_eV_per_atom": -2.887, "energy_above_hull_meV_per_atom": 2, "band_gap_eV": 3.56, "gap_is_direct": false, "least_direct_gap_eV": 3.6, "density_g_per_cm3": 4.5, "volume_Å3_per_atom": 16.08, "magnetic_order": "antiferromagnetic", "kind_of_order_is_decided_in_this_method": true, "net_moment_μB_per_formula_unit": 0.0, "dimensions_of_bonding": 3, "is_polar": true, "nearest_neighbours_Å": {"Nb–O": 1.78, "Ni–F": 1.99, "Ni–O": 1.99, "Nb–F": 2.0, "Cs–F": 3.11}, "neighbours": {"Cs1": "13 F at 3.13 to 3.88 Å and 3 O (1 at 3.26 and 2 at 3.32 Å) [2 more O at 3.82 Å]", "Cs2": "7 F (3 at 3.11, 2 at 3.21 and 2 at 3.63 Å) and 7 O (3 at 3.72, 2 at 3.73 and 2 at 3.84 Å) [4 more F at 3.76 to 3.91 Å]", "Ni": "1 O at 1.99 Å and 5 F at 1.99 to 2.07 Å [NiOF₅ octahedron, angles 86 to 96°]", "Nb": "3 O (1 at 1.78, 1 at 1.93 and 1 at 1.95 Å) and 3 F (1 at 2.00, 1 at 2.01 and 1 at 2.14 Å) [NbO₃F₃ octahedron, uneven bonds, angles 82 to 98°]", "O1": "2 Nb at 1.95 Å (135° apart) and 1 Cs at 3.26 Å", "O2": "2 Nb at 1.93 Å (160° apart) and 3 Cs (1 at 3.72 and 2 at 3.82 Å)", "O3": "1 Nb at 1.78 Å, 1 Ni at 1.99 Å (Nb–O–Ni 143°) and 1 Cs at 3.32 Å", "F1 and F2": "2 Ni at 1.99 Å (135 to 138° apart) and 1 Cs at 3.11 to 3.26 Å", "F3, F4 and F5": "1 Nb at 2.00 to 2.14 Å, 1 Ni at 2.01 to 2.07 Å (Nb–F–Ni 131 to 137°) and 2 Cs (1 at 3.11 to 3.21 and 1 at 3.63 to 3.69 Å)"}, "shortest_distances_of_other_pairs_Å": {"Ni–Nb": 3.56, "Nb–Nb": 3.6, "Ni–Ni": 3.68}, "lowest_mixture_of_other_formulas": [{"formula": "Cs5Nb3OF18", "space_group": "I4cm", "share_of_atoms": 0.375, "formation_energy_eV_per_atom": -3.395, "structure_is_by_analogy": true}, {"formula": "NiNb2O6", "space_group": "Pbcn", "share_of_atoms": 0.312, "formation_energy_eV_per_atom": -2.65, "structure_is_from": "the Materials Project"}, {"formula": "CsNiF3", "space_group": "R-3m", "share_of_atoms": 0.208, "formation_energy_eV_per_atom": -2.626, "structure_is_from": "the Materials Project"}, {"formula": "NiF2", "space_group": "P4_2/mnm", "share_of_atoms": 0.104, "formation_energy_eV_per_atom": -2.309, "structure_is_from": "the Materials Project"}], "energy_above_that_mixture_meV_per_atom": 2}, "structure": {"cell": {"a": 10.402, "b": 10.599, "c": 7.389, "beta": 134.72}, "sites": [["Cs", "2a", 0, 0, 0], ["Cs", "2b", 0, 0.2597, 0.5], ["Ni", "4c", 0.0007, 0.6202, 0.7519], ["Nb", "4c", 0.2427, 0.3778, 0.2602], ["O", "2a", 0, 0.3072, 0], ["O", "2b", 0, 0.9089, 0.5], ["O", "4c", 0.1894, 0.4966, 0.3683], ["F", "2a", 0, 0.6928, 0], ["F", "2b", 0, 0.5535, 0.5], ["F", "4c", 0.2014, 0.4887, 1.0034], ["F", "4c", 0.202, 0.7403, 0.8903], ["F", "4c", 0.2048, 0.7433, 0.5062]], "relaxed_in": "r²SCAN+U (U = 2.4 eV on Ni)", "before_relaxation": {"source": "a calculated one from the Materials Project", "space_group": "C2", "cell": {"a": 10.426, "b": 10.588, "c": 7.383, "beta": 134.56}, "sites": [["Cs", "2a", 0, 0, 0], ["Cs", "2b", 0, 0.2621, 0.5], ["Ni", "4c", 0.0005, 0.6265, 0.7517], ["Nb", "4c", 0.2422, 0.3844, 0.2593], ["O", "2a", 0, 0.3101, 0], ["O", "2b", 0, 0.9186, 0.5], ["O", "4c", 0.1863, 0.5049, 0.3664], ["F", "2a", 0, 0.6985, 0], ["F", "2b", 0, 0.5608, 0.5], ["F", "4c", 0.1997, 0.4961, 0.9979], ["F", "4c", 0.2003, 0.747, 0.8923], ["F", "4c", 0.2024, 0.7499, 0.5001]]}}, "notes_on_the_results": {"notes": ["Through its 1 O and 5 F, Ni shares corners with 2 Ni (Ni–F–Ni 135 to 138°) and 4 Nb. Through its 3 O and 3 F, Nb shares corners with 4 Ni and 2 Nb (Nb–O–Nb 135 to 160°). That count leaves out Cs.", "The formation energy is relative to bcc Cs, Ni's fitted energy, bcc Nb, O₂'s fitted energy and F₂'s fitted energy.", "Occupations of the d shells' natural orbitals, out of 1 for each spin, with U = 2.4 eV on Ni: Ni, majority 1.00 × 3, 0.99 × 2 and minority 1.00 × 3, 0.12, 0.09."]}, "run_times": {"relaxation_and_ground_state": ["The learned potential PET-OMat, first guess at the structure, which DFT may not use (18 atoms): 17 s on 4 vCPUs (Intel Xeon).", "r²SCAN+U single point, 8 runs (18 atoms): from 27 s (3×3×3 k-mesh, spin-polarised) to 39 s (3×3×3 k-mesh, spin-polarised, light settings) on 4 vCPUs (Intel Xeon), summing to 4.4 min.", "r²SCAN+U single point, 10 runs (spin-polarised): from 10 s (36 atoms, 16 k-points, light settings) to 55 s (36 atoms, 64 k-points) on 16 vCPUs, summing to 4.3 min.", "r²SCAN+U relaxation (18 atoms, 3×3×3 k-mesh, spin-polarised, 6 steps): 12 s on 16 vCPUs (AMD EPYC).", "r²SCAN+U single point with band energies, 3 runs (36 atoms, 64 k-points, spin-polarised): from 61 s (bands at 10 k-points) to 1.9 min (bands at 56 k-points) on 16 vCPUs (Intel Xeon), summing to 4.2 min.", "Together these used 2.6 vCPU-hours."]}}